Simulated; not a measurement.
{"formula": "KAg2", "space_group": "P6_3/mmc", "property": "optical response and colour of a metal", "method": {"name": "r²SCAN", "program": "dft", "known_error": "In our tests on 21 metals, its reflectance near 633 nm missed the measured one by 4 percentage points in the median, but by 19 to 28 in copper, TiN and AuAl₂, and in an earlier test by 38 in VN."}, "notes": ["The spectrum is that of independent particles, without local fields or spin–orbit coupling. The free electrons' damping isn't calculated, but taken as 0.1 eV. The transitions between bands are smeared by 0.1 eV, and their lifetimes, which would smooth peaks and dips, are left out.", "A reflectance is a flat surface's at normal incidence, and the colour is that of its mirror reflection in daylight. They and ε are means over polarisations. The film is free-standing and has that mean ε, and the sunlight is AM1.5G. The sphere is far smaller than the wavelength, and a value for a range is a mean over photon energy. The dip is the lowest clear local minimum from 390 to 750 nm, and its place is only rough.", "r²SCAN puts the filled d bands of Ag too high, so any transitions from them begin too low, in a true metal by some tenths of an eV.", "The lowest plasmon is taken as the first energy at which ε₁ rises through zero with an ε₂ under 2, or under 5 if that zero is sharp. The strongest peak of energy loss can lie far higher."], "caution": "The crystal's structure or ground state is in some doubt; see the notes after the results.", "values": {"unscreened_plasma_energy_of_free_electrons_eV": 4.65, "least_unscreened_plasma_energy_over_polarisations_eV": 4.55, "polarisation_of_plasmon_and_onset": "along c", "lowest_plasmon_eV": 3.99, "interband_onset_eV": null, "width_of_clear_window_above_plasmon_eV": 0.0, "reflectance_percent": {"450 nm": 63, "550 nm": 61, "633 nm": 56, "650 nm": 55}, "permittivity_at_633_nm": {"ε1": -4.6, "ε2": 14}, "dip_in_reflectance": {"wavelength_nm": 730, "reflectance_percent": 48}, "interband_ε2": {"0.5 eV": 40, "0.75 eV": 12, "1 eV": 16, "1.25 eV": 14, "1.5 eV": 11, "2 eV": 14, "3 eV": 3.3, "5 eV": 2.7}, "plasmonic_quality_−ε1/ε2_at_633_nm": 0.32, "colour_CIELAB": {"L*": 82, "a*": -3, "b*": -2, "C*": 4}, "sunlight_absorbed_by_an_opaque_piece_percent": 38, "daylight_through_a_10_nm_film_percent": 35, "width_of_hyperbolic_range_eV": 0.0, "absorption_of_a_small_sphere_in_water_um2_per_um3": {"400 to 700 nm": 39, "700 to 1350 nm": 9.8}, "mean_interband_ε2_from_800_to_2500_nm": 16}, "structure": {"cell": {"a": 5.81, "c": 9.889}, "sites": [["K", "4f", "1/3", "2/3", 0.0608], ["Ag", "2a", 0, 0, 0], ["Ag", "6h", 0.8351, 0.6702, 0.25]], "relaxed_in": "r²SCAN", "starting_structure": "a calculated one from the Materials Project"}, "ground_state": {"method": "r²SCAN", "program": "dft", "energy_above_hull_meV_per_atom": 14, "magnetic_order": "none"}, "notes_on_the_results": {"notes": ["The free electrons' plasma energy is 4.65 eV (4.7 across c and 4.6 along c). The plasmon is given for light polarised along c, since no other principal axis has a lower one. With the transitions between bands, the lowest plasmon lies at 3.99 eV, where that polarisation's ε₁ rises through zero and ε₂, with the free electrons' part, is 1.8. By axis, the lowest plasmons are: none under 8 eV (a zero at 4.40 eV is too damped) across c and 3.99 eV along c.", "Up to 8 eV, the mean ε₂ of the transitions between bands has local peaks of 49 at 0.4 eV, 14 at 1.9 eV and 2.9 at 5.4 eV. For light polarised along c, the ε₂ of the transitions between bands is already over 1 at 0.3 eV, the lowest energy that is looked at, so no onset is given. It is over 1 at the plasmon, so no clear window, in which it would stay under 1, opens there.", "At 633 nm, depending on the polarisation, it reflects 55% across c and 58% along c, a contrast of 3 points.", "Between 0.5 and 5 eV, a small sphere of it in water absorbs with its most prominent peak at 3.33 eV, where its cross-section for each volume is 125 μm² per μm³ and ε is −2.6 + 2.5i. The sphere's plasmon needs ε₁ near −3.5 and a small ε₂.", "From 5.48 eV to 7.00 eV, ε₁ is negative for one polarisation and positive for another, and that is the widest of several such stretches. But to count as hyperbolic it has to be larger in size than ε₂ in both, and no such range is 0.05 eV wide. Within that stretch it comes nearest at 5.96 eV, where ε is 0.30 + 2.2i across c and −0.47 + 2.6i along c.", "The remaining notes are on the crystal's structure and ground state.", "Learned potentials relaxed some other structures of this formula and put them higher, and DFT didn't calculate them, so one may still be lower."]}, "run_times": {"this_property": ["r²SCAN single point with independent-particle optics (12 atoms, 320 k-points, 81 empty bands): 56 min on 4 vCPUs (AMD EPYC)."]}}